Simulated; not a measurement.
{"formula": "Ti2VPt", "space_group": "P4_2/mmc", "property": "a calculation that gave no result", "of": {"calculation": "the spins' linear response", "settings": {"transition": "Néel", "functional": "r2SCAN"}}, "method": {"name": "the spins' linear response, for the crystal as relaxed in r²SCAN", "program": "dft"}, "caution": "The crystal's structure or ground state is in some doubt; see the notes after the results.", "structure": {"cell": {"a": 4.959, "c": 4.913}, "sites": [["Ti", "4j", 0.2538, 0, 0], ["V", "2f", 0.5, 0.5, 0.25], ["Pt", "2c", 0, 0.5, 0]], "relaxed_in": "r²SCAN", "starting_structure": "a calculated one from the Open Quantum Materials Database"}, "ground_state": {"method": "r²SCAN", "program": "dft", "energy_above_hull_meV_per_atom": 11, "magnetic_order": "antiferromagnetic", "kind_of_order_is_decided_in_this_method": false}, "notes_on_the_results": {"notes": ["The calculation in r²SCAN gave no ordering temperature. The response couldn't be completed, as happens where a moment dies on the finer mesh or the state is unstable, so there are no values.", "The remaining notes are on the crystal's structure and ground state.", "The crystal lies 11 meV per atom above another structure of this formula, one from OQMD in space group Ama2.", "The magnetic order is undecided, since the lowest states are too close to rank with confidence. DFT often gives a metal weak moments that the real one lacks, so this one's may not be real."]}, "run_times": {"this_calculation": ["r²SCAN single point (8 atoms, 128 k-points, spin-polarised, light settings): 11 s on 4 vCPUs (AMD EPYC).", "r²SCAN single point with exchange couplings, stopped by an error (8 atoms, 686 k-points, spin-polarised): 3.0 min on 16 vCPUs (AMD EPYC).", "Together these used 49 vCPU-minutes."]}}